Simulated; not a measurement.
{"formula": "(H3O)2KAlF6", "space_group": "Pa-3", "property": "effective masses", "method": {"name": "r²SCAN without spin–orbit coupling or phonons, as the bare bands' conductivity masses, averaged over each edge's carriers at 300 K", "program": "The DFT code and BoltzTraP2 26.3.1", "known_error": "We have no test on bands as narrow as its holes', whose masses depend strongly on the functional, and whose real carriers often hop as small polarons, while in our tests the electrons' masses of 12 semiconductors were 8% off HSE06's."}, "notes": ["The distance to the next band is the least at one k-point, among the states within 0.1 eV of the edge.", "A density-of-states mass gives the effective density of states at 300 K, and can lie under the conductivity mass where a band isn't parabolic.", "The remaining notes are on the crystal's structure and ground state.", "The gap in r²SCAN is typically 20 to 30% too narrow, by our tests."], "structure": {"cell": {"a": 8.602}, "sites": [["K", "4a", 0, 0, 0], ["Al", "4b", 0.5, 0.5, 0.5], ["O", "8c", 0.1934, 0.1934, 0.1934], ["H", "24d", 0.1375, 0.2017, 0.6993], ["F", "24d", 0.0491, 0.0606, 0.6959]], "relaxed_in": "r²SCAN", "starting_structure": "a measured one from the Crystallography Open Database"}, "values": {"electron_mass_mₑ": 0.57, "electron_density_of_states_mass_mₑ": 0.57, "effective_density_of_conduction_states_at_300_K_per_cm3": 1.1e+19, "conduction_bottom_at": "Γ", "distance_to_the_next_conduction_band_eV": 1.87, "hole_mass_mₑ": 38, "hole_density_of_states_mass_mₑ": 34, "effective_density_of_valence_states_at_300_K_per_cm3": 5e+21, "valence_top_at": "R", "distance_to_the_next_valence_band_eV": 0.0}, "ground_state": {"method": "r²SCAN", "program": "dft", "energy_above_hull_meV_per_atom": 0, "magnetic_order": "none"}, "notes_on_the_results": {"notes": ["Four bands meet at the valence top, to within 5 meV."]}, "run_times": {"this_property": ["r²SCAN single point with band energies, 5 runs (64 atoms, 3×3×3 k-mesh): from 8 s (bands at 11 k-points) to 83 s (bands at 320 k-points) on 16 vCPUs (AMD EPYC), summing to 3.5 min.", "BoltzTraP2, band interpolation and Boltzmann transport (64 atoms, 25 bands, 86 irreducible k-points): 8 s on 4 vCPUs (AMD EPYC).", "Together these used 56 vCPU-minutes."]}}